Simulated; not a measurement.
{"formula": "C6H15ClN2O", "space_group": "P2_1", "property": "orbital make-up of the electronic states", "method": {"name": "r²SCAN+rVV10, with Löwdin's projections of the states", "program": "our DFT code", "known_error": "In our tests on 61 crystals, our DFT code and VASP agreed within 0.05 eV on a centre and 1 point on a share nine times in ten, but another choice of orbitals often changes a share by 10 to 60% of itself, and typically moves a centre by 0.1 eV, or by 0.3 for an early metal's d and 0.7 for a metal's p."}, "notes": ["Our DFT code projects the states on free atoms' orbitals, made orthogonal by Löwdin's method, and our own script averages over energy, so counts and shares are approximate.", "A shell's centre is the mean energy of the middle 80% of its filled states, over all its element's atoms, and its marks are the means around their 10% and 90% points. Its count includes its share of the bonds, so a formally empty shell has one too.", "What a shell has below the lowest energy that is counted, as in the 2s bands of N, O and F, is left out, so its count can be short.", "Energies are from the valence-band top, and states are counted down to −12 eV. A shell may have gaps between its marks, so its centre is a mean and needn't be a level. Weight in a distant band can pull a mark far out, and the centre too.", "The shares of the highest filled and the lowest empty state are means over any states that are degenerate with them. Those within 0.3 eV can differ, since a flatter band nearby can outweigh that state.", "The rest of the states lies in shells that aren't named, such as most elements' outer s, or in no orbital, as between the atoms.", "The remaining notes are on the crystal's structure and ground state.", "In a crystal of molecules, the gap in r²SCAN+rVV10 was typically 35 to 45% narrower than by G₀W₀ in our tests."], "structure": {"cell": {"a": 7.607, "b": 4.76, "c": 12.148, "beta": 95.32}, "sites": [["C", "2a", 0.0429, -0.0296, 0.3644], ["C", "2a", 0.0747, 0.6515, 0.8225], ["C", "2a", 0.0779, 1, 0.1312], ["C", "2a", 0.1218, 0.5053, 0.7163], ["C", "2a", 0.2681, 0.6646, 0.6641], ["C", "2a", 0.3591, 0.4878, 0.5817], ["H", "2a", 0.0085, 0.8823, 0.4425], ["H", "2a", 0.041, 0.8719, 0.8071], ["H", "2a", 0.1068, 0.1735, 0.3821], ["H", "2a", 0.1407, 0.8315, 0.3324], ["H", "2a", 0.1729, 0.297, 0.7411], ["H", "2a", 0.183, 0.6723, 0.9872], ["H", "2a", 0.2116, 0.8556, 0.6243], ["H", "2a", 0.2681, 0.4189, 0.5121], ["H", "2a", 0.242, 0.3433, 0.1516], ["H", "2a", 0.2972, 0.4585, 0.9079], ["H", "2a", 0.3155, 0.8078, 0.8979], ["H", "2a", 0.3388, 0.0312, 0.1127], ["H", "2a", 0.3684, 0.7367, 0.728], ["H", "2a", 0.418, 0.3015, 0.6228], ["H", "2a", 0.4643, 0.6067, 0.5478], ["O", "2a", 0.056, 0.7544, 0.0974], ["N", "2a", 0.2268, 0.6455, 0.9092], ["N", "2a", 0.2296, 0.137, 0.1324], ["Cl", "2a", 0.4832, 0.1423, 0.8733]], "relaxed_in": "r²SCAN+rVV10", "starting_structure": "a measured one from the Crystallography Open Database"}, "values": {"filled_shells": {"C 2p": {"electrons_per_atom": 2.8, "centre_eV": -4.24, "lower_mark_eV": -8.1, "upper_mark_eV": -2.0}, "H 1s": {"electrons_per_atom": 0.6, "centre_eV": -4.98, "lower_mark_eV": -9.2, "upper_mark_eV": -2.0}, "O 2p": {"electrons_per_atom": 4.7, "centre_eV": -2.85, "lower_mark_eV": -6.6, "upper_mark_eV": -0.5}, "N 2p": {"electrons_per_atom": 4.0, "centre_eV": -6.13, "lower_mark_eV": -9.0, "upper_mark_eV": -1.0}, "Cl 3p": {"electrons_per_atom": 5.7, "centre_eV": -0.49, "lower_mark_eV": -1.3, "upper_mark_eV": -0.1}}, "shares_within_0.3_eV_of_the_valence_band_top_percent": {"Cl 3p": 85, "O 2p": 6, "C 2p": 4, "N 2p": 3, "H 1s": 1, "the rest": 1}, "shares_within_0.3_eV_of_the_conduction_band_bottom_percent": {"C 2p": 50, "N 2p": 19, "O 2p": 16, "H 1s": 4, "the rest": 10}, "shares_of_the_highest_filled_state_percent": {"Cl 3p": 93, "C 2p": 4, "O 2p": 1, "H 1s": 1, "the rest": 1}, "shares_of_the_lowest_empty_state_percent": {"C 2p": 50, "N 2p": 18, "O 2p": 15, "H 1s": 5, "the rest": 12}}, "ground_state": {"method": "r²SCAN+rVV10", "program": "our DFT code", "energy_above_hull_meV_per_atom": 74, "magnetic_order": "none"}, "notes_on_the_results": {"notes": ["The remaining notes are on the crystal's structure and ground state.", "Its volume ends 6% smaller than in the measured structure from which it began. The calculation leaves out thermal and zero-point expansion."]}, "run_times": {"this_property": ["Our DFT code, r²SCAN+rVV10 single point with density of states (50 atoms, 72 k-points, 480-point k-mesh for the density of states): 3.3 min on 16 vCPUs (Intel Xeon)."]}}